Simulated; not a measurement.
{"formula": "Zr2TiBi", "space_group": "P4/mmm", "property": "relaxed structure and formation energy", "method": {"name": "r²SCAN", "program": "dft", "known_error": "On compounds other than oxides and halides in our tests, it missed measured formation enthalpies by 0.06 eV per atom and volumes by 1.6% on average. Its competing phases and elements may have used any of our builds. Put on one zero, their energies agreed within 0.13 meV per atom in nine of ten, but about one magnetic run in fifty ended in another state."}, "notes": ["A learned potential took the relaxation's first steps, and DFT finished it. No distortion of lower symmetry was looked for, except any that an order of spins or orbitals brings, so the crystal may be unstable against one.", "The values with spin–orbit coupling rest on a further run, with no atom moved and the spins started along c. All the others leave it out. In our tests on four compounds of Pb, formation energies lay 0.12 eV per atom below measured enthalpies on average without the coupling, and 0.03 below with it.", "The hull is built from a list of measured and predicted phases of these elements, in the same method. Most of those were relaxed by a learned potential and then loosely by DFT, which in a few left the potential's cell as it was.", "In our tests the cohesive energies of 22 transition metals missed by 0.4 eV per atom on average, and a compound carries its elements' errors in proportion.", "Without spin–orbit coupling, which lowers free atoms of Tl, Pb, Bi and Po, the cohesive energy is too high.", "The states at the Fermi level are averaged over about 0.1 eV.", "The formation energy is relative to ω-Zr (lower in r²SCAN than its usual form), ω-Ti (lower in r²SCAN than its usual form) and rhombohedral Bi.", "Our list of phases has no other structure of this formula, so none was compared.", "r²SCAN can give a metal moments that are too large, or that the real one lacks, and can choose the wrong order."], "structure": {"cell": {"a": 3.764, "c": 6.287}, "sites": [["Zr", "2g", 0, 0, 0.247], ["Ti", "1c", 0.5, 0.5, 0], ["Bi", "1d", 0.5, 0.5, 0.5]], "relaxed_in": "r²SCAN", "before_relaxation": {"source": "a calculated one from the Alexandria database", "space_group": "P4/mmm", "cell": {"a": 3.732, "c": 6.36}, "sites": [["Zr", "2g", 0, 0, 0.2426], ["Ti", "1c", 0.5, 0.5, 0], ["Bi", "1d", 0.5, 0.5, 0.5]]}}, "values": {"formation_energy_eV_per_atom": -0.259, "energy_above_hull_meV_per_atom": 62, "cohesive_energy_eV_per_atom": 4.85, "band_gap_eV": 0.0, "states_at_fermi_level_per_eV_per_atom": 0.57, "unenhanced_sommerfeld_coefficient_mJ_per_K2_per_mol_of_atoms": 1.34, "density_g_per_cm3": 8.19, "volume_Å3_per_atom": 22.27, "magnetic_order": "antiferromagnetic", "kind_of_order_is_decided_in_this_method": true, "net_moment_μB_per_formula_unit": 0.0, "formation_energy_with_spin_orbit_eV_per_atom": -0.233, "band_gap_with_spin_orbit_eV": 0.0, "states_at_fermi_level_with_spin_orbit_per_eV_per_atom": 0.56, "dimensions_of_bonding": 3, "is_polar": false, "nearest_neighbours_Å": {"Zr–Ti": 3.08, "Zr–Bi": 3.1}, "neighbours": {"Zr": "4 Ti at 3.08 Å, 4 Bi at 3.10 Å and 6 Zr (1 at 3.11, 1 at 3.18 and 4 at 3.76 Å)", "Ti": "8 Zr at 3.08 Å and 2 Bi at 3.14 Å", "Bi": "8 Zr at 3.10 Å and 2 Ti at 3.14 Å"}, "shortest_distances_of_other_pairs_Å": {"Ti–Ti": 3.76, "Bi–Bi": 3.76}, "lowest_mixture_of_other_formulas": [{"formula": "Zr3Bi", "space_group": "I-4", "share_of_atoms": 0.5, "formation_energy_eV_per_atom": -0.324, "structure_is_from": "the Materials Project"}, {"formula": "ZrTi2Bi", "space_group": "Cmcm", "share_of_atoms": 0.5, "formation_energy_eV_per_atom": -0.318, "structure_is_from": "Alexandria"}], "energy_above_that_mixture_meV_per_atom": 62}, "run_times": {"relaxation_and_ground_state": ["The learned potential PET-MAD, first guess at the structure, which DFT may not use (4 atoms): 10 s on 4 vCPUs (Intel Xeon).", "r²SCAN single point, 9 runs: from 5 s (4 atoms, 100 k-points, spin-polarised) to 20 s (8 atoms, 512 k-points, spin-polarised) on 4 vCPUs (AMD EPYC), summing to 1.9 min.", "r²SCAN relaxation (4 atoms, 392 k-points, spin-polarised, 6 steps): 14 s on 4 vCPUs (AMD EPYC).", "r²SCAN relaxation, 2 runs (spin-polarised): 8 s (8 atoms, 200 k-points, 4 steps) and 28 s (4 atoms, 2,268 k-points, 5 steps) on 16 vCPUs.", "r²SCAN single point with band energies (8 atoms, 512 k-points, bands at 128 k-points, spin-polarised): 21 s on 16 vCPUs (Intel Xeon).", "r²SCAN single point with density of states (8 atoms, 147 k-points, 1,176-point k-mesh for the density of states, spin-polarised): 20 s on 16 vCPUs (Intel Xeon).", "r²SCAN+SOC single point with density of states (8 atoms, 147 k-points, 1,176-point k-mesh for the density of states): 26 s on 16 vCPUs (AMD EPYC).", "Together these used 36 vCPU-minutes."]}}